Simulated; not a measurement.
{"formula": "Sr6Nb2O11", "space_group": "P1", "property": "band gap under pressure", "method": {"name": "r²SCAN, from cells of slightly less and more volume with the shape and atoms relaxed, at 0 K", "program": "dft", "known_error": "In our tests of r²SCAN on nine mostly stiff crystals without moments, the gap's dE/d ln V was on average 1.0 eV from the measured one and its dE/dP 7 meV per GPa, though a soft crystal's error per GPa can be many times that."}, "notes": ["The remaining notes are on the crystal's structure and ground state.", "In a wide-gap oxide of Ti, V, Nb, Ta, Mo or W, the gap in r²SCAN is typically 0 to 15% below the measured edge of absorption, by our tests."], "values": {"gap_slope_with_pressure_meV_per_GPa": 15.3, "gap_slope_with_log_volume_eV": -1.51, "least_direct_gap_slope_with_log_volume_eV": -1.53, "hydrostatic_bulk_modulus_GPa": 98.3}, "structure": {"cell": {"a": 5.952, "b": 5.962, "c": 19.284, "alpha": 81.7, "beta": 82.42, "gamma": 60.09}, "sites": [["Sr", "1a", 0, 0, 0], ["Sr", "1a", 0.0257, 0.081, 0.8166], ["Sr", "1a", 0.177, 0.2625, 0.402], ["Sr", "1a", 0.2273, 0.3586, 0.2186], ["Sr", "1a", 0.3091, 0.3161, 0.0301], ["Sr", "1a", 0.3882, 0.4441, 0.689], ["Sr", "1a", 0.4734, 0.5877, 0.5004], ["Sr", "1a", 0.5252, 0.6342, 0.3178], ["Sr", "1a", 0.6641, 0.7178, 0.9011], ["Sr", "1a", 0.6924, 0.7954, 0.7183], ["Sr", "1a", 0.8271, 0.8905, 0.5292], ["Sr", "1a", 0.8774, 0.0428, 0.1888], ["Nb", "1a", 0.0281, 0.2454, 0.6093], ["Nb", "1a", 0.342, 0.3997, 0.8596], ["Nb", "1a", 0.6742, 0.6796, 0.1093], ["Nb", "1a", 0.8483, 0.9568, 0.359], ["O", "1a", 0.0065, 0.6797, 0.1093], ["O", "1a", 0.0528, 0.5182, 0.7954], ["O", "1a", 0.0836, 0.0691, 0.2964], ["O", "1a", 0.0968, 0.6719, 0.9236], ["O", "1a", 0.1479, 0.7031, 0.4167], ["O", "1a", 0.1601, 0.0632, 0.529], ["O", "1a", 0.1831, 0.4761, 0.5817], ["O", "1a", 0.2153, 0.1081, 0.6901], ["O", "1a", 0.2337, 0.1548, 0.9126], ["O", "1a", 0.4443, 0.6453, 0.802], ["O", "1a", 0.4863, 0.8041, 0.0288], ["O", "1a", 0.5194, 0.0392, 0.1369], ["O", "1a", 0.5411, 0.5553, 0.1898], ["O", "1a", 0.5443, 0.2005, 0.3047], ["O", "1a", 0.5903, 0.1199, 0.7984], ["O", "1a", 0.6244, 0.8425, 0.422], ["O", "1a", 0.6283, 0.2911, 0.9244], ["O", "1a", 0.6967, 0.5777, 0.6097], ["O", "1a", 0.7522, 0.2404, 0.4214], ["O", "1a", 0.7976, 0.0904, 0.6361], ["O", "1a", 0.9023, 0.32, 0.0817], ["O", "1a", 0.9294, 0.6883, 0.2941]], "relaxed_in": "r²SCAN", "starting_structure": "a calculated one from the Alexandria database"}, "ground_state": {"method": "r²SCAN", "program": "dft", "energy_above_hull_meV_per_atom": 0, "band_gap_eV": 4.04, "magnetic_order": "none"}, "notes_on_the_results": {"notes": ["With 2% less and more volume (steps of 0.02 in ln V), and the shape and atoms relaxed, the pressure changes by +2.05 and −1.88 GPa, which is a bulk modulus of 98.3 GPa. Each 1% of volume changes a by 0.38%, b by 0.32% and c by 0.26%, and the angles too.", "The r²SCAN gap changes by +29 meV when squeezed and by −31 meV when stretched, so dE/d ln V is −1.51 eV and dE/dP is 15.3 meV per GPa.", "The least direct gap changes by +29 meV when squeezed and by −32 meV when stretched, so its dE/d ln V is −1.53 eV and its dE/dP is 15.6 meV per GPa."]}, "run_times": {"this_property": ["r²SCAN relaxation in a fixed cell, 9 runs (38 atoms, 84 k-points): from 91 s (3 steps) to 4.0 min (6 steps) on 16 vCPUs (AMD EPYC), summing to 25 min.", "r²SCAN single point with band energies, 3 runs (38 atoms, 16 k-points, bands at 54 k-points): 39 to 52 s each on 16 vCPUs (AMD EPYC), summing to 2.3 min.", "Together these used 7.2 vCPU-hours."]}}